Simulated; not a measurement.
{"formula": "BaLa2Mn2O7", "space_group": "I4/mmm", "property": "Bader charges", "method": {"name": "r²SCAN+U (U = 1.7 eV on Mn), with Bader's analysis of the density", "program": "our DFT code", "known_error": "In our tests on over 100 crystals, our DFT code's and VASP's mean charges of an element differed by 0.01 e in the median, and by about 0.3 e at most, in perchlorates, where our DFT code's match a calculation with all the electrons."}, "notes": ["Sites are numbered by element in the order of the structure's list, and are given only where an element's atoms differ by 0.05 e or more.", "A Bader charge is not an oxidation state: in a salt it's usually smaller, and in an alloy it also counts how the atoms share the space.", "Our own script averages the atoms' charges, and gives any maximum of the density on a bond between two like atoms of a non-metal or metalloid to those atoms.", "Electrons between the atoms, as in an electride, count as an atom's unless the density has a maximum there.", "The remaining notes are on the crystal's structure and ground state.", "r²SCAN+U can choose the wrong magnetic order, or give one to a crystal that really has none."], "caution": "The crystal's structure or ground state is in some doubt; see the notes after the results.", "values": {"mean_charges_e": {"Ba": 1.57, "La": 2.11, "Mn": 1.77, "O": -1.33}, "charges_of_unlike_sites_e": {"O1": -1.31, "O2": -1.39, "O3": -1.31}, "mean_basin_volumes_Å3": {"Ba": 21.0, "La": 18.2, "Mn": 7.6, "O": 12.6}}, "structure": {"cell": {"a": 3.94, "c": 20.73}, "sites": [["Ba", "2a", 0, 0, 0], ["La", "4e", 0, 0, 0.1818], ["Mn", "4e", 0, 0, 0.4022], ["O", "2b", 0, 0, 0.5], ["O", "4e", 0, 0, 0.295], ["O", "8g", 0, 0.5, 0.1055]], "relaxed_in": "r²SCAN+U (U = 1.7 eV on Mn)", "starting_structure": "a guess, made by putting other elements into another crystal's structure, and relaxing or resizing it with learned potentials"}, "ground_state": {"method": "r²SCAN+U", "program": "our DFT code", "energy_above_hull_meV_per_atom": 2, "magnetic_order": "ferromagnetic", "kind_of_order_is_decided_in_this_method": false}, "notes_on_the_results": {"notes": ["The remaining notes are on the crystal's structure and ground state.", "The magnetic order is undecided, since the lowest states are too close to rank with confidence.", "The Mn ions lie on a symmetry axis and, by a rough count from the net moment, may have their d level partly filled, and no run started from a Jahn–Teller distortion that alternates from ion to ion. So r²SCAN+U could have missed a gap that needs such a distortion, or an order of the orbitals or charges.", "The crystal comes out as a metal with its U, which suits insulators: a U favours moments, and an order of charges or orbitals that would open a gap can be missed."]}, "run_times": {"this_property": ["Our DFT code, r²SCAN+U single point with Bader charges (12 atoms, 784 k-points, spin-polarised): 43 s on 16 vCPUs (AMD EPYC)."]}}